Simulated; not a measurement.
{"formula": "Cu3Sn", "space_group": "Cmcm", "property": "relaxed structure and ground state", "method": {"name": "optB88-vdW", "program": "VASP 6.6.1", "in_general": "The crystal is relaxed with density functional theory in VASP, a plane-wave PAW code, using optB88-vdW, a nonlocal van der Waals functional, with spin. DFT starts from a learned potential's guess (PET-MAD or PET-OMat) where that lies near the starting structure, and from the starting structure too where the guess goes far. A few collinear magnetic orders are tried wherever a moment survives, and the relaxation keeps the starting symmetry unless such an order lowers it. All this is at 0 K, for perfectly ordered crystals, without zero-point energy, spin–orbit coupling or a Hubbard U. VASP gives the energies, forces and stresses, and our own optimiser moves the atoms and the cell, with the stress corrected for the finite cutoff."}, "structure": {"cell": {"a": 5.581, "b": 49.043, "c": 4.293}, "sites": [["Cu", "4c", 0, 0.0297, 0.25], ["Cu", "4c", 0, 0.1284, 0.25], ["Cu", "4c", 0, 0.2288, 0.25], ["Cu", "4c", 0, 0.329, 0.25], ["Cu", "4c", 0, 0.4297, 0.25], ["Cu", "8g", 0.2365, 0.9846, 0.25], ["Cu", "8g", 0.2421, 0.5846, 0.25], ["Cu", "8g", 0.2448, 0.6847, 0.25], ["Cu", "8g", 0.245, 0.7848, 0.25], ["Cu", "8g", 0.2471, 0.8848, 0.25], ["Sn", "4c", 0, 0.5343, 0.25], ["Sn", "4c", 0, 0.6348, 0.25], ["Sn", "4c", 0, 0.7349, 0.25], ["Sn", "4c", 0, 0.8349, 0.25], ["Sn", "4c", 0, 0.934, 0.25]], "relaxed_in": "optB88-vdW", "starting_structure": "a measured one from the Crystallography Open Database", "before_relaxation": {"space_group": "Cmcm", "cell": {"a": 5.52, "b": 47.79, "c": 4.333}, "sites": [["Cu", "4c", 0, 0.0309, 0.25], ["Cu", "4c", 0, 0.1304, 0.25], ["Cu", "4c", 0, 0.2308, 0.25], ["Cu", "4c", 0, 0.3308, 0.25], ["Cu", "4c", 0, 0.4314, 0.25], ["Cu", "8g", 0.2385, 0.984, 0.25], ["Cu", "8g", 0.2466, 0.5841, 0.25], ["Cu", "8g", 0.2474, 0.6843, 0.25], ["Cu", "8g", 0.248, 0.784, 0.25], ["Cu", "8g", 0.2489, 0.8838, 0.25], ["Sn", "4c", 0, 0.5338, 0.25], ["Sn", "4c", 0, 0.6338, 0.25], ["Sn", "4c", 0, 0.7339, 0.25], ["Sn", "4c", 0, 0.8337, 0.25], ["Sn", "4c", 0, 0.9332, 0.25]]}}, "values": {"volume_Å3_per_atom": 14.69, "density_g_per_cm3": 8.74, "formation_energy_eV_per_atom": 0.026, "band_gap_eV": 0.0, "magnetic_order": "none"}, "measured": ["Measured at 293 K: a = 5.520 Å, b = 47.790 Å and c = 4.333 Å (Müller and Lidin, Acta Crystallographica B, 2014; COD 2310774). The relaxed volume is 2.8% larger. In the measured cell, the relaxed fractional coordinates put every atom within 0.10 Å of its measured place."], "notes_on_the_results": {"notes": ["Relaxed Cu₃Sn: space group Cmcm, 40 atoms in the primitive cell, 14.69 Å³ per atom, 8.74 g/cm³", "Neighbours: Cu1, Cu2, Cu3, Cu4 and Cu5 have 8 Cu (6 at 2.58 to 2.63 and 2 at 3.05 to 3.11 Å) and 4 Sn at 2.78 to 2.81 Å [anticuboctahedron]. Cu6, Cu7, Cu8, Cu9 and Cu10 have 8 Cu at 2.58 to 3.11 Å and 4 Sn at 2.74 to 2.85 Å [anticuboctahedron]. Sn1, Sn2, Sn3, Sn4 and Sn5 have 12 Cu at 2.74 to 2.85 Å [anticuboctahedron]. The shortest Sn–Sn distance is 3.82 Å.", "Formation energy: 0.026 eV per atom, from fcc Cu (space group Fm-3m) and grey Sn (space group Fd-3m).", "Magnetism: no moments. No lower state came from starting with parallel spins.", "Band gap (optB88-vdW): none, so it is a metal. The density of states at the Fermi level, averaged over about 0.1 eV, is 0.26 per eV per atom."]}, "run_times": {"this_calculation": ["The learned potential PET-MAD, first guess at the structure, which DFT may not use (40 atoms): 15 s on 4 vCPUs (Intel Xeon).", "VASP, optB88-vdW single point, 4 runs (40 atoms): from 6.7 min (56 k-points, light settings) to 24 min (56 k-points, spin-polarised, light settings) on 32 vCPUs, summing to 57 min.", "The learned potential PET-OMat, finite-difference Hessian to precondition DFT's relaxation, 2 runs (40 atoms): 9 to 12 s each on 4 vCPUs.", "VASP, optB88-vdW relaxation, 2 runs (40 atoms): 43 min (49 k-points, 5 steps) and 65 min (84 k-points, 4 steps) on 32 vCPUs (AMD EPYC).", "VASP, optB88-vdW single point with band energies (40 atoms, 84 k-points, bands at 56 k-points): 42 min on 32 vCPUs (AMD EPYC).", "Together these used 110 vCPU-hours."]}}